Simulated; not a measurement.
{"formula": "SrCa4Co2N4", "space_group": "P4/ncc", "property": "refractive index and optical absorption", "method": {"name": "r²SCAN by independent particles, moved to HSE06's gap, without excitons, local fields, phonons or spin–orbit coupling", "program": "dft", "known_error": "We have no test on magnets, and in our tests on 54 other crystals with direct gaps over 1.2 eV, it missed the refractive index measured below the gap by 3% on average."}, "notes": ["HSE06 can open a false gap in a magnetic chalcogenide, pnictide or intermetallic compound of V, Cr, Fe, Co or Ni that is really a metal, or make a real gap far too wide: in one of our tests three times the measured one.", "The onsets share the error of HSE06's gap. In our tests on 44 magnetic insulators of 3d metals, HSE06 missed the measured gap, mostly an edge of absorption, by 0.7 eV on average, and was usually too wide.", "Coordinates of k are in the reciprocal axes of the conventional cell.", "The remaining notes are on the crystal's structure and ground state.", "r²SCAN can choose the wrong magnetic order, or give one to a crystal that really has none."], "caution": "Some of these results are doubtful; see the notes after them.", "structure": {"origin_choice": 2, "cell": {"a": 8.17, "c": 12.077}, "sites": [["Sr", "4c", 0.25, 0.25, 0.1539], ["Ca", "16g", 0.0804, 0.6314, 0.0946], ["Co", "8f", 0.0919, 0.9081, 0.25], ["N", "16g", 0.0582, 0.6334, 0.8938]], "relaxed_in": "r²SCAN", "starting_structure": "a guess, made by putting other elements into another crystal's structure, and relaxing or resizing it with learned potentials"}, "values": {"refractive_index_at_long_wavelengths": 2.52, "electronic_permittivity": 6.36, "refractive_index_at_589_nm": 3.06, "refractive_index_at_589_nm_by_polarisation": {"across c": 3.14, "along c": 2.9}, "birefringence_at_long_wavelengths": 0.023, "birefringence_at_589_nm": 0.238, "abbe_number": null, "onset_of_direct_absorption_at_1_per_μm_eV": 1.75, "onset_above_band_gap_eV": 0.04, "onset_of_direct_absorption_at_10_per_μm_eV": 2.1, "direct_absorption_at_589_nm_per_μm": 10, "efficiency_of_an_ideal_solar_cell_0.5_μm_thick_by_direct_absorption_percent": 26.8}, "ground_state": {"method": "r²SCAN", "program": "dft", "energy_above_hull_meV_per_atom": 0, "magnetic_order": "antiferromagnetic"}, "notes_on_the_results": {"notes": ["Every transition is moved up by 0.97 eV, which makes the least direct gap 1.73 eV, as in HSE06. The band gap in HSE06 is 1.71 eV, and without phonons nothing is absorbed between the two.", "The transition across r²SCAN's least direct gap, at a point near k = (0, 0, 0.39), is weak: its Kane energy 2|p|²/m is 0.04 eV, as a mean over polarisations (0.05 across c and 0.00 along c). That is summed over the 2 transitions within about 0.03 eV of the lowest. The first transition at that point whose mean Kane energy is 1 eV or more lies 2.32 eV higher.", "Some polarisation reaches 1 per μm at 1.74 eV, and at 1.91 eV all of them do, a spread of 0.17 eV. By axis, it is first reached at 1.74 eV across c and 1.91 eV along c.", "Up to 9 eV, the mean ε₂, smoothed by 0.1 eV, has peaks of 5.5 at 3.2 eV and 7.3 at 4.5 eV.", "Light of 589 nm lies above the direct gap, so the index there is the real part of a complex one, which we haven't tested and which can change fast with the wavelength. The mean index doesn't rise from 656 nm to 486, where it is 3.04 and 2.83, so it has no Abbe number.", "Sunlight (AM1.5G) offers 22.2 mA/cm² above the band gap of 1.71 eV, of which a film 500 nm thick on a mirror, with no reflection at its front, absorbs 20.7. With only the radiative loss of a perfect absorber with that gap, a film's efficiency would be 26.8%. That is as uncertain as the absorption near the edge.", "The shift exceeds the gap that it corrects, so the strength of the absorption near the edge is uncertain. Where that absorption is strong, the index is uncertain too, even at long wavelengths. In a magnet one shift for all transitions is crude, and those within an ion's own shell, which colour many such crystals, are missing.", "The remaining notes are on the crystal's structure and ground state.", "Without a U, the gap in r²SCAN of a compound with moments on an open d shell can be several times too narrow."]}, "run_times": {"this_property": ["HSE06 single point with band energies (44 atoms, 8 k-points, bands at 5 k-points, spin-polarised): 3.4 min on 32 vCPUs (Intel Xeon).", "r²SCAN single point with independent-particle optics (44 atoms, 75 k-points, 506 bands, k·p interpolation between the k-points, spin-polarised): 7.7 min on 16 vCPUs (Intel Xeon).", "r²SCAN single point with independent-particle optics (44 atoms, 75 k-points, 1 k-point for the optics, 200 empty bands, spin-polarised): 6.8 min on 16 vCPUs (Intel Xeon).", "Together these used 5.7 vCPU-hours."]}}